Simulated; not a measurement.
{"formula": "Zn2P2S6", "space_group": "P-1", "property": "one free layer's structure and bands, and the energy to peel it off the crystal", "method": {"name": "r²SCAN+rVV10, with HSE06 for the gap that is marked so", "program": "dft", "known_error": "In our tests its exfoliation energies lay within the wide scatter of measurements for three crystals and 35% under the one measurement for a fourth, the gaps of 11 monolayers were on average a fifth narrower than tunnelling spectra give on a substrate (which itself narrows them), and the ionisation energies of three dichalcogenides were within 0.15 eV of the usual values on a substrate, so that with the narrow gaps their affinities came out 0.4 to 0.6 eV too large, while wide-gap BN's ionisation energy was 1.5 eV too small. Those tests were all without HSE06."}, "notes": ["Here k is in the reciprocal vectors of the layer's cell.", "The layer's values leave out spin–orbit coupling.", "The shortest contact between the crystal's layers is S–S.", "The layer was relaxed with about 14 Å of vacuum between its images, keeping its symmetry, and wasn't tested for distortions or unstable vibrations. Its cell is converged to about 0.3% by its stress, with any steps made between relaxations in fixed cells.", "The space group and the ground state are the bulk crystal's, as are the sizes of the errors in the later notes, though their warnings about the method hold for the layer too.", "The remaining notes are on the crystal's structure and ground state.", "The gap in r²SCAN+rVV10 is typically 20 to 30% too narrow, by our tests."], "caution": "Some of these results are doubtful; see the notes after them.", "structure": {"free_layer": {"layer_group_in_its_standard_setting": "p-1", "cell": {"a": 5.957, "b": 6.094, "gamma": 118.54}, "columns": ["element", "x", "y", "height_Å"], "atoms": [["Zn", 0.7238, 0.807, -0.761], ["Zn", 0.2762, 0.193, 0.761], ["P", 0.0449, 0.505, -1.092], ["P", 0.9551, 0.495, 1.092], ["S", 0.7441, 0.4929, -2.046], ["S", 0.368, 0.8258, -1.495], ["S", 0.0967, 0.1971, -1.392], ["S", 0.9033, 0.8029, 1.392], ["S", 0.632, 0.1742, 1.495], ["S", 0.2559, 0.5071, 2.046]], "relaxed_in": "r²SCAN+rVV10"}, "bulk_crystal": {"cell": {"a": 5.964, "b": 6.075, "c": 7.211, "alpha": 99.45, "beta": 104.28, "gamma": 118.54}, "sites": [["Zn", "2i", 0.1631, 0.2561, 0.3784], ["P", "2i", 0.4621, 0.9334, 0.3346], ["S", "2i", 0.0854, 0.854, 0.19], ["S", "2i", 0.2476, 0.7691, 0.7253], ["S", "2i", 0.5046, 0.3922, 0.7094]], "relaxed_in": "r²SCAN+rVV10", "starting_structure": "a calculated one from the Alexandria database"}}, "values": {"exfoliation_energy_meV_per_Å2": 15.8, "exfoliation_energy_meV_per_atom": 50, "layer_band_gap_eV": 3.45, "layer_gap_is_direct": false, "layer_least_direct_gap_eV": 3.6, "layer_valence_top_at": "Γ", "layer_conduction_bottom_at": "a point near k = (0.35, 0.31)", "layer_band_gap_hse06_eV": 4.16, "layer_ionisation_energy_eV": 6.7, "layer_electron_affinity_eV": 3.24, "layer_magnetic_order": "none", "layer_thickness_between_outermost_nuclei_Å": 4.09, "layer_strain_when_freed_percent": {"least": -0.2, "greatest": 0.3}, "layer_spacing_in_the_crystal_Å": 6.59, "shortest_contact_between_layers_Å": 3.67}, "ground_state": {"method": "r²SCAN+rVV10", "program": "dft", "energy_above_hull_meV_per_atom": 1, "magnetic_order": "none"}, "notes_on_the_results": {"notes": ["Where the edges lie is less sure than the gap, since other valleys may come close.", "In HSE06, by the DFT code, at the same positions and without spin–orbit coupling, the layer's gap is 4.16 eV, indirect by 0.13 eV. The crystal's gap in HSE06 is 3.77 eV."]}, "run_times": {"this_property": ["r²SCAN+rVV10 single point, 13 runs (10 atoms): from 9 s (80 k-points) to 13 s (16 k-points, cell with vacuum) on 4 vCPUs (AMD EPYC), summing to 2.2 min.", "r²SCAN+rVV10 relaxation in a fixed cell, 5 runs (10 atoms, 16 k-points, cell with vacuum): from 6 s to 10 s (both of those: 5 steps) on 16 vCPUs (AMD EPYC), summing to 42 s.", "r²SCAN+rVV10 single point with band energies, 5 runs (10 atoms, 16 k-points, cell with vacuum): from 7 s (bands at 17 k-points) to 14 s (bands at 51 k-points) on 16 vCPUs (AMD EPYC), summing to 52 s.", "HSE06 single point with band energies, 2 runs (10 atoms): 9 s (36 k-points, bands at 6 k-points) and 13 s (12 k-points, bands at 5 k-points, cell with vacuum) on 16 vCPUs (AMD EPYC).", "Together these used 40 vCPU-minutes."]}}